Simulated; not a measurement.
{"formula": "Mo2O3(PO4)2", "space_group": "P2_1/m", "property": "electric field gradients and quadrupole couplings", "method": {"name": "r²SCAN", "program": "dft", "known_error": "In our tests on 74 crystals, 83 quadrupole couplings of various elements lay typically 10% from the measured ones, and within 25% four times in five, though small ones can be far off."}, "notes": ["The gradients are for atoms at rest. Vzz is the tensor's principal value of largest size. A coupling is the size of eQVzz/h, for the isotope's tabulated quadrupole moment Q (Stone, IAEA, INDC(NDS)-0833, 2021). A site's number counts its element's sites in the structure's order.", "The remaining notes are on the crystal's structure and ground state.", "The gap in r²SCAN is typically 20 to 30% too narrow, by our tests."], "caution": "Some of these results are doubtful; see the notes after them.", "structure": {"cell": {"a": 7.844, "b": 12.548, "c": 8.545, "beta": 108.11}, "sites": [["Mo", "2e", 0.1895, 0.25, 0.6599], ["Mo", "2e", 0.7651, 0.25, 0.3183], ["Mo", "4f", 0.2323, 0.0009, 0.1524], ["P", "2e", 0.1733, 0.25, 0.2527], ["P", "2e", 0.6369, 0.25, 0.9134], ["P", "4f", 0.3166, 0.0078, 0.7636], ["O", "2a", 0, 0, 0], ["O", "2e", 0.1321, 0.25, 0.8321], ["O", "2e", 0.2603, 0.25, 0.4362], ["O", "2e", 0.4555, 0.25, 0.7802], ["O", "2e", 0.5943, 0.25, 0.395], ["O", "2e", 0.6102, 0.25, 0.0849], ["O", "2e", 0.9564, 0.25, 0.5148], ["O", "2e", 0.9715, 0.25, 0.2013], ["O", "4f", 0.1784, 0.5241, 0.3226], ["O", "4f", 0.2155, 0.5963, 0.6963], ["O", "4f", 0.2161, 0.0971, 0.6453], ["O", "4f", 0.2372, 0.1524, 0.1711], ["O", "4f", 0.2571, 0.6512, 0.1048], ["O", "4f", 0.3173, 0.0296, 0.9358], ["O", "4f", 0.4951, -0.0003, 0.256]], "relaxed_in": "r²SCAN", "starting_structure": "a calculated one from the Materials Project"}, "values": {"sites": {"Mo1": {"Vzz_1e21_V_per_m2": -8.73, "asymmetry": 0.24, "isotope": "95Mo", "quadrupole_coupling_size_MHz": 4.65, "highest_NQR_line_MHz": 1.38}, "Mo2": {"Vzz_1e21_V_per_m2": -8.3, "asymmetry": 0.47, "isotope": "95Mo", "quadrupole_coupling_size_MHz": 4.42, "highest_NQR_line_MHz": 1.27}, "Mo3": {"Vzz_1e21_V_per_m2": -4.55, "asymmetry": 0.81, "isotope": "95Mo", "quadrupole_coupling_size_MHz": 2.42, "highest_NQR_line_MHz": 0.661}, "P1": {"Vzz_1e21_V_per_m2": -3.2, "asymmetry": 0.72}, "P2": {"Vzz_1e21_V_per_m2": 0.85, "asymmetry": 0.12}, "P3": {"Vzz_1e21_V_per_m2": -2.55, "asymmetry": 0.22}, "O1": {"Vzz_1e21_V_per_m2": -6.63, "asymmetry": 0.55, "Vzz_axis": "at 84° to its shortest bond (to Mo)", "isotope": "17O", "quadrupole_coupling_size_MHz": 4.1, "highest_NQR_line_MHz": 1.17}, "O2": {"Vzz_1e21_V_per_m2": -5.9, "asymmetry": 0.27, "Vzz_axis": "towards a neighbouring Mo", "isotope": "17O", "quadrupole_coupling_size_MHz": 3.65, "highest_NQR_line_MHz": 1.08}, "O3": {"Vzz_1e21_V_per_m2": 9.12, "asymmetry": 0.05, "Vzz_axis": "towards a neighbouring P", "isotope": "17O", "quadrupole_coupling_size_MHz": 5.65, "highest_NQR_line_MHz": 1.69}, "O4": {"Vzz_1e21_V_per_m2": 11.1, "asymmetry": 0.15, "Vzz_axis": "towards a neighbouring P", "isotope": "17O", "quadrupole_coupling_size_MHz": 6.85, "highest_NQR_line_MHz": 2.05}, "O5": {"Vzz_1e21_V_per_m2": -5.88, "asymmetry": 0.33, "Vzz_axis": "towards a neighbouring Mo", "isotope": "17O", "quadrupole_coupling_size_MHz": 3.64, "highest_NQR_line_MHz": 1.07}, "O6": {"Vzz_1e21_V_per_m2": 9.7, "asymmetry": 0.03, "Vzz_axis": "at 14° to its shortest bond (to P)", "isotope": "17O", "quadrupole_coupling_size_MHz": 6.01, "highest_NQR_line_MHz": 1.8}, "O7": {"Vzz_1e21_V_per_m2": -5.97, "asymmetry": 0.25, "Vzz_axis": "at 78° to its shortest bond (to Mo)", "isotope": "17O", "quadrupole_coupling_size_MHz": 3.69, "highest_NQR_line_MHz": 1.09}, "O8": {"Vzz_1e21_V_per_m2": 8.99, "asymmetry": 0.01, "Vzz_axis": "towards a neighbouring P", "isotope": "17O", "quadrupole_coupling_size_MHz": 5.56, "highest_NQR_line_MHz": 1.67}, "O9": {"Vzz_1e21_V_per_m2": -4.99, "asymmetry": 0.31, "Vzz_axis": "towards a neighbouring Mo", "isotope": "17O", "quadrupole_coupling_size_MHz": 3.09, "highest_NQR_line_MHz": 0.911}, "O10": {"Vzz_1e21_V_per_m2": 9.98, "asymmetry": 0.48, "Vzz_axis": "towards a neighbouring P", "isotope": "17O", "quadrupole_coupling_size_MHz": 6.18, "highest_NQR_line_MHz": 1.78}, "O11": {"Vzz_1e21_V_per_m2": 9.57, "asymmetry": 0.61, "Vzz_axis": "at 14° to its shortest bond (to P)", "isotope": "17O", "quadrupole_coupling_size_MHz": 5.92, "highest_NQR_line_MHz": 1.67}, "O12": {"Vzz_1e21_V_per_m2": 10.0, "asymmetry": 0.3, "Vzz_axis": "towards a neighbouring P", "isotope": "17O", "quadrupole_coupling_size_MHz": 6.19, "highest_NQR_line_MHz": 1.82}, "O13": {"Vzz_1e21_V_per_m2": 10.7, "asymmetry": 0.24, "Vzz_axis": "towards a neighbouring P", "isotope": "17O", "quadrupole_coupling_size_MHz": 6.6, "highest_NQR_line_MHz": 1.96}, "O14": {"Vzz_1e21_V_per_m2": 9.33, "asymmetry": 0.18, "Vzz_axis": "towards a neighbouring P", "isotope": "17O", "quadrupole_coupling_size_MHz": 5.78, "highest_NQR_line_MHz": 1.72}, "O15": {"Vzz_1e21_V_per_m2": 10.2, "asymmetry": 0.15, "Vzz_axis": "towards a neighbouring P", "isotope": "17O", "quadrupole_coupling_size_MHz": 6.34, "highest_NQR_line_MHz": 1.89}}}, "ground_state": {"method": "r²SCAN", "program": "dft", "energy_above_hull_meV_per_atom": 9, "magnetic_order": "none"}, "notes_on_the_results": {"notes": ["By Löwdin's projections, O13's p orbital along the axis of Vzz holds 1.53 electrons, and the two across it 1.76 each on average; O15's p orbital along the axis of Vzz holds 1.53 electrons, and the two across it 1.75 each on average; O4's p orbital along the axis of Vzz holds 1.53 electrons, and the two across it 1.78 each on average. These counts move charge from anions to cations, so they compare only between sites with like neighbours, and to about 0.03 electron. In our tests such counts followed large changes of a gradient, but not always those of about 10%.", "Where the asymmetry is near 1, Vzz's sign and axis say little.", "The remaining notes are on the crystal's structure and ground state.", "The crystal lies 9 meV per atom above another structure of this formula, one built by analogy with a form of W₂P₂O₁₁, in space group Pnma."]}, "run_times": {"this_property": ["r²SCAN single point with electric field gradients (60 atoms, 48 k-points): 34 s on 16 vCPUs (Intel Xeon).", "r²SCAN single point (60 atoms, 48 k-points): 2.3 min on 16 vCPUs (Intel Xeon).", "Together these used 45 vCPU-minutes."]}}